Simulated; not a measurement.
{"material": "CuZn(110) on LaAlO₃(11−20) (rhombohedral perovskite structure)", "family": "metal films on oxides and halides", "design": {"metal": "CuZn(110)", "substrate": "LaAlO3(11-20)"}, "interface": "CuZn(110) on LaAlO₃(11−20) (rhombohedral perovskite structure)", "metal_structure": "caesium chloride", "model": "A clean film on a clean face, at 0 K. It is strained to a common cell with at least six of its atoms to a layer, and never to a smaller one or a multiple of that, even where the two lattices match, so it usually meets the face at many different sites. The work of adhesion is the work to part them, or twice the metal's surface energy if that is less. The contact angle follows from it by the Young–Dupré equation.", "method": "r²SCAN+rVV10 with PAW at 450 eV, in the DFT code. The learned potential PET-MAD searched for the face's reconstruction and the film's placing, and DFT relaxed the lowest that it found, with the ceramic's lower half held and the film's outer layers rigid. There is no dipole correction. Each material's crystal and surface energy, and an insulator's band edges, were calculated once beforehand, and aren't among this design's timed runs.", "check_against_measurements": {"summary": "The work of adhesion was compared with published wetting, mostly read at second hand (Harding 1970, Ogino 1973, Li 1992, Gladkikh 2015, and others). Nearly all is of liquid drops, whose works were divided by 0.78, the median ratio of the liquids' measured tensions to the calculated surface energies. On 46 pairs, changes were 0.73 J/m² off, against 0.84 for predicting none, but changes of substrate alone were no better than predicting none, and Fe, Co and Ni on silica came out about 1 J/m² too low. So the least change is supported only for a change of metal. A single contact angle, fitted to all pairs, does better, at 0.60. Pairs that reacted in the laboratory were left out, though some are allowed here, such as Ti on MgO. The angle was not scored, and the height and the barrier are unchecked. Three pairs that were found later, on Y₂O₃ and BaTiO₃, were missed by 0.4 to 0.6 J/m², and leave those figures nearly as they are. Only 16 of the listed crystals were compared, so the rest are unchecked, as are films of Sb, Bi and compounds.", "properties": {"work of adhesion": {"bar": "missed, with an error in a change of 0.73 J/m² where at most 0.45 was allowed, and 73% of signs right where 80% were needed", "least_change_taken_as_resolved": "0.8 J/m²"}}, "failed": {"a work of adhesion's change between two substrates": "an error in a change of 0.68 J/m², against a bar of 0.45 and 0.60 for predicting no change"}}, "known_limit": "The work to part is the strained film's, while the metal's surface energy is the unstrained one. The contact angle, the cap on the work of adhesion and any interface energy therefore mix the two, and may be biased where the strain changes the film's area by over 5%, as it does in this cell. The size of that bias wasn't calculated.", "warnings": ["The film is perfectly ordered, and none of its elements is let gather at a face. Its contact angle is only formal."], "work_of_adhesion_J_per_m2": 0.86, "work_to_part_J_per_m2": 0.86, "work_to_part_before_sides_relax_J_per_m2": 1.04, "work_to_part_by_PET_MAD_J_per_m2": 0.62, "given_back_as_sides_relax_J_per_m2": {"film": 0.12, "ceramic": 0.06}, "contact_angle_degrees": 118, "metal_surface_energy_J_per_m2": 1.61, "ceramic_surface_energy_mean_of_both_faces_J_per_m2": 1.86, "first_layer_above_highest_ceramic_atom_angstrom": 2.27, "first_layer_to_nearest_ceramic_atom": {"Cu–O": {"least_angstrom": 2.01, "mean_angstrom": 3.06, "film_atoms": 11, "film_atoms_near_the_least": 2, "near_means_within_angstrom": 0.35}, "Cu–La": {"least_angstrom": 3.49, "mean_angstrom": 3.82, "film_atoms": 11, "film_atoms_near_the_least": 8, "near_means_within_angstrom": 0.35}, "Cu–Al": {"least_angstrom": 3.51, "mean_angstrom": 4.01, "film_atoms": 11, "film_atoms_near_the_least": 4, "near_means_within_angstrom": 0.35}, "Zn–O": {"least_angstrom": 2.0, "mean_angstrom": 2.82, "film_atoms": 11, "film_atoms_near_the_least": 4, "near_means_within_angstrom": 0.35}, "Zn–La": {"least_angstrom": 3.24, "mean_angstrom": 3.63, "film_atoms": 11, "film_atoms_near_the_least": 6, "near_means_within_angstrom": 0.35}, "Zn–Al": {"least_angstrom": 3.21, "mean_angstrom": 3.77, "film_atoms": 11, "film_atoms_near_the_least": 2, "near_means_within_angstrom": 0.35}}, "in_the_top_angstrom_of_a_cell_of_the_bare_face": "3 O and 2 La", "area_angstrom2": 121.3, "film_principal_strains": [-0.0381, -0.0407], "angle_as_laid_between_film_shortest_in_plane_bond_and_face_shortest_repeat_degrees": 25.3, "k_mesh": [3, 2, 1], "electron_barrier_with_HSE06_edges_eV": 1.61, "ceramic_HSE06_gap_on_its_mesh_eV": 5.29, "barrier_range_over_the_middle_atoms_eV": 0.34, "barrier_definition": "The bulk's HSE06 conduction edge, lined up on the electrostatic potential at the slab's middle atoms, less the slab's r²SCAN+rVV10 Fermi level. The range is the span of those atoms' line-ups. That span is between single sites of a thin, relaxed slab, and isn't the mean's error. In 173 test designs the innermost atoms alone moved the mean by at most about 0.25 eV.", "bulk_HSE06_and_r2SCAN_edges_seconds_on_16_CPUs": 36, "crystals": ["LaAlO₃ is indexed in R-3c, with a = 5.353 Å, c = 13.077 Å, as DFT relaxed it. It started from the Crystallography Open Database's entry 1521190, which PET-MAD relaxed first.", "CuZn is indexed in Pm-3m, with a = 2.906 Å, as DFT relaxed it. It started from the Crystallography Open Database's entry 9008814, which PET-MAD relaxed first."], "structure_relaxed_by_PET_MAD": {"cell_angstrom": [[-7.577, 5.344, 0.0], [-7.537, -10.687, 0.0], [0.0, 0.0, 29.847]], "elements": ["O", "O", "O", "O", "O", "O", "O", "O", "O", "La", "La", "La", "La", "La", "La", "Al", "Al", "Al", "Al", "Al", "Al", "O", "O", "O", "O", "O", "O", "O", "O", "O", "O", "O", "O", "O", "O", "O", "O", "O", "O", "La", "La", "La", "La", "La", "La", "Al", "Al", "Al", "Al", "Al", "Al", "O", "O", "O", "O", "O", "O", "O", "O", "O", "O", "O", "O", "O", "O", "O", "O", "O", "O", "La", "La", "La", "La", "La", "La", "Al", "Al", "Al", "Al", "Al", "Al", "O", "O", "O", "O", "O", "O", "O", "O", "O", "O", "O", "O", "O", "O", "O", "O", "O", "O", "La", "La", "La", "La", "La", "La", "Al", "Al", "Al", "Al", "Al", "Al", "O", "O", "O", "O", "O", "O", "O", "O", "O", "Zn", "Zn", "Zn", "Zn", "Zn", "Zn", "Zn", "Zn", "Zn", "Zn", "Zn", "Cu", "Cu", "Cu", "Cu", "Cu", "Cu", "Cu", "Cu", "Cu", "Cu", "Cu", "Zn", "Zn", "Zn", "Zn", "Zn", "Zn", "Zn", "Zn", "Zn", "Zn", "Zn", "Cu", "Cu", "Cu", "Cu", "Cu", "Cu", "Cu", "Cu", "Cu", "Cu", "Cu", "Zn", "Zn", "Zn", "Zn", "Zn", "Zn", "Zn", "Zn", "Zn", "Zn", "Zn", "Cu", "Cu", "Cu", "Cu", "Cu", "Cu", "Cu", "Cu", "Cu", "Cu", "Cu", "Zn", "Zn", "Zn", "Zn", "Zn", "Zn", "Zn", "Zn", "Zn", "Zn", "Zn", "Cu", "Cu", "Cu", "Cu", "Cu", "Cu", "Cu", "Cu", "Cu", "Cu", "Cu"], "positions_angstrom": [[-11.356, -3.673, 5.5], [-3.806, 1.671, 5.5], [-3.793, -3.673, 5.5], [-7.526, -7.019, 5.5], [-7.553, 3.668, 5.5], [-7.539, -1.675, 5.5], [-9.455, -0.002, 6.412], [-9.442, -5.346, 6.412], [-1.891, -0.002, 6.412], [-9.448, -2.674, 6.418], [-9.434, -8.017, 6.418], [-9.462, 2.67, 6.418], [-13.23, -2.674, 6.457], [-5.68, 2.669, 6.457], [-5.666, -2.674, 6.457], [-7.568, -5.563, 6.594], [-7.596, 5.124, 6.594], [-7.582, -0.22, 6.594], [-11.314, -5.128, 6.594], [-3.764, 0.216, 6.594], [-3.751, -5.128, 6.594], [-13.224, -5.345, 6.539], [-5.673, -0.001, 6.539], [-5.66, -5.345, 6.539], [-11.29, -1.433, 7.615], [-11.277, -6.776, 7.615], [-3.727, -1.433, 7.615], [-7.607, -3.914, 7.616], [-7.593, -9.258, 7.616], [-7.62, 1.429, 7.616], [-7.628, -1.2, 8.091], [-7.614, -6.543, 8.091], [-7.641, 4.144, 8.091], [-11.269, -4.147, 8.091], [-3.719, 1.197, 8.091], [-3.705, -4.147, 8.091], [-13.23, -2.672, 9.063], [-5.68, 2.671, 9.063], [-5.666, -2.672, 9.063], [-13.223, -5.345, 9.209], [-5.673, -0.001, 9.209], [-5.66, -5.345, 9.209], [-9.441, -5.345, 9.22], [-1.891, -0.001, 9.22], [-9.454, -0.001, 9.22], [-11.352, -2.667, 9.187], [-3.802, 2.677, 9.187], [-3.788, -2.667, 9.187], [-7.544, -2.679, 9.187], [-7.531, -8.022, 9.187], [-7.558, 2.665, 9.187], [-9.448, -2.672, 9.292], [-9.435, -8.016, 9.292], [-1.884, -2.672, 9.292], [-7.434, -9.426, 10.464], [-7.461, 1.261, 10.464], [-7.448, -4.082, 10.464], [-11.448, -1.261, 10.464], [-11.434, -6.605, 10.464], [-3.884, -1.261, 10.464], [-7.441, -6.754, 10.614], [-7.468, 3.933, 10.614], [-7.454, -1.411, 10.614], [-11.441, -3.933, 10.614], [-3.891, 1.41, 10.614], [-3.878, -3.933, 10.614], [-9.456, -0.002, 11.797], [-9.441, -5.351, 11.798], [-1.892, 0.005, 11.799], [-9.468, -2.664, 11.827], [-9.436, -8.014, 11.834], [-1.87, -2.678, 11.826], [-13.242, -2.676, 11.853], [-5.673, 2.678, 11.852], [-5.668, -2.671, 11.819], [-7.54, -5.337, 11.879], [-15.102, -5.338, 11.896], [-7.551, 0.006, 11.89], [-11.344, -5.349, 11.896], [-3.794, -0.007, 11.878], [-3.782, -5.35, 11.89], [-13.224, -5.345, 12.034], [-5.667, -0.003, 12.025], [-5.666, -5.341, 12.025], [-11.308, -1.481, 13.005], [-11.245, -6.822, 13.02], [-3.692, -1.474, 12.992], [-7.642, -3.871, 12.994], [-7.624, -9.209, 13.022], [-7.607, 1.478, 13.008], [-11.286, -4.141, 13.48], [-3.739, 1.207, 13.502], [-3.717, -4.167, 13.478], [-7.612, -1.179, 13.476], [-7.593, -6.552, 13.502], [-7.624, 4.138, 13.476], [-13.245, -2.703, 14.525], [-5.667, 2.699, 14.52], [-5.666, -2.676, 14.405], [-13.226, -5.343, 14.649], [-5.683, 0.001, 14.616], [-5.653, -5.338, 14.616], [-9.401, -5.3, 14.639], [-1.934, -0.039, 14.64], [-9.456, 0.004, 14.719], [-11.326, -2.527, 14.464], [-11.298, -7.84, 14.506], [-3.768, -2.552, 14.416], [-7.566, -2.789, 14.416], [-7.573, -8.19, 14.51], [-7.586, 2.529, 14.463], [-9.447, -2.653, 14.587], [-9.435, -8.015, 14.703], [-1.887, -2.688, 14.588], [-7.564, -9.679, 15.603], [-7.536, 1.106, 15.603], [-7.504, -4.164, 15.589], [-11.376, -1.099, 15.598], [-11.311, -6.357, 15.602], [-3.836, -1.174, 15.585], [-17.668, -9.382, 17.994], [-13.605, -0.671, 18.025], [-12.238, -3.143, 17.942], [-15.547, -4.98, 17.496], [-19.086, -6.975, 17.504], [-22.52, -9.001, 17.501], [-17.043, -2.639, 17.654], [-20.447, -4.618, 18.03], [-16.353, -11.949, 18.007], [-18.51, -0.297, 17.48], [-14.283, -7.494, 17.939], [-15.267, -9.77, 17.602], [-18.749, -11.578, 17.599], [-9.825, -3.552, 18.107], [-13.236, -5.33, 18.244], [-16.679, -7.071, 18.122], [-20.114, -9.121, 18.12], [-14.664, -2.791, 18.223], [-17.979, -4.804, 18.13], [-21.488, -6.852, 18.11], [-16.089, -0.476, 18.14], [-19.436, -2.469, 18.208], [-15.974, -8.509, 20.032], [-19.425, -10.436, 20.105], [-18.09, -12.803, 20.012], [-13.958, -4.096, 20.235], [-17.375, -6.016, 20.242], [-20.819, -7.983, 20.225], [-15.366, -1.632, 20.271], [-18.733, -3.639, 20.257], [-22.215, -5.533, 20.086], [-16.728, 0.744, 20.242], [-12.562, -6.539, 20.25], [-17.032, -10.658, 20.223], [-12.95, -1.916, 20.178], [-11.542, -4.346, 20.155], [-14.979, -6.283, 20.144], [-18.402, -8.201, 20.095], [-21.87, -10.125, 20.049], [-16.326, -3.845, 19.94], [-19.771, -5.835, 20.088], [-23.237, -7.76, 20.129], [-17.771, -1.425, 19.912], [-13.575, -8.716, 20.166], [-17.729, -9.444, 22.292], [-13.625, -0.7, 22.292], [-12.244, -3.129, 22.292], [-15.677, -5.072, 22.292], [-19.11, -7.015, 22.292], [-22.543, -8.958, 22.292], [-17.058, -2.643, 22.292], [-20.491, -4.586, 22.292], [-16.347, -11.873, 22.292], [-18.44, -0.214, 22.292], [-14.296, -7.501, 22.292], [-15.321, -9.687, 22.292], [-18.754, -11.63, 22.292], [-9.836, -3.372, 22.292], [-13.27, -5.315, 22.292], [-16.703, -7.258, 22.292], [-20.136, -9.201, 22.292], [-14.651, -2.886, 22.292], [-18.084, -4.829, 22.292], [-21.517, -6.772, 22.292], [-16.032, -0.457, 22.292], [-19.466, -2.4, 22.292], [-16.012, -8.472, 24.347], [-19.445, -10.416, 24.347], [-18.064, -12.844, 24.347], [-13.96, -4.101, 24.347], [-17.394, -6.044, 24.347], [-20.827, -7.987, 24.347], [-15.342, -1.672, 24.347], [-18.775, -3.615, 24.347], [-22.208, -5.558, 24.347], [-16.723, 0.757, 24.347], [-12.579, -6.529, 24.347], [-17.038, -10.659, 24.347], [-12.934, -1.915, 24.347], [-11.553, -4.344, 24.347], [-14.986, -6.287, 24.347], [-18.419, -8.23, 24.347], [-21.852, -10.173, 24.347], [-16.368, -3.858, 24.347], [-19.801, -5.801, 24.347], [-23.234, -7.744, 24.347], [-17.749, -1.429, 24.347], [-13.605, -8.716, 24.347]]}, "structure_relaxed_by_DFT": {"cell_angstrom": [[-7.577, 5.344, 0.0], [-7.537, -10.687, 0.0], [0.0, 0.0, 29.847]], "elements": ["O", "O", "O", "O", "O", "O", "O", "O", "O", "La", "La", "La", "La", "La", "La", "Al", "Al", "Al", "Al", "Al", "Al", "O", "O", "O", "O", "O", "O", "O", "O", "O", "O", "O", "O", "O", "O", "O", "O", "O", "O", "La", "La", "La", "La", "La", "La", "Al", "Al", "Al", "Al", "Al", "Al", "O", "O", "O", "O", "O", "O", "O", "O", "O", "O", "O", "O", "O", "O", "O", "O", "O", "O", "La", "La", "La", "La", "La", "La", "Al", "Al", "Al", "Al", "Al", "Al", "O", "O", "O", "O", "O", "O", "O", "O", "O", "O", "O", "O", "O", "O", "O", "O", "O", "O", "La", "La", "La", "La", "La", "La", "Al", "Al", "Al", "Al", "Al", "Al", "O", "O", "O", "O", "O", "O", "O", "O", "O", "Zn", "Zn", "Zn", "Zn", "Zn", "Zn", "Zn", "Zn", "Zn", "Zn", "Zn", "Cu", "Cu", "Cu", "Cu", "Cu", "Cu", "Cu", "Cu", "Cu", "Cu", "Cu", "Zn", "Zn", "Zn", "Zn", "Zn", "Zn", "Zn", "Zn", "Zn", "Zn", "Zn", "Cu", "Cu", "Cu", "Cu", "Cu", "Cu", "Cu", "Cu", "Cu", "Cu", "Cu", "Zn", "Zn", "Zn", "Zn", "Zn", "Zn", "Zn", "Zn", "Zn", "Zn", "Zn", "Cu", "Cu", "Cu", "Cu", "Cu", "Cu", "Cu", "Cu", "Cu", "Cu", "Cu", "Zn", "Zn", "Zn", "Zn", "Zn", "Zn", "Zn", "Zn", "Zn", "Zn", "Zn", "Cu", "Cu", "Cu", "Cu", "Cu", "Cu", "Cu", "Cu", "Cu", "Cu", "Cu"], "positions_angstrom": [[-11.356, -3.673, 5.5], [-3.806, 1.671, 5.5], [-3.793, -3.673, 5.5], [-7.526, -7.019, 5.5], [-7.553, 3.668, 5.5], [-7.539, -1.675, 5.5], [-9.455, -0.002, 6.412], [-9.442, -5.346, 6.412], [-1.891, -0.002, 6.412], [-9.448, -2.674, 6.418], [-9.434, -8.017, 6.418], [-9.462, 2.67, 6.418], [-13.23, -2.674, 6.457], [-5.68, 2.669, 6.457], [-5.666, -2.674, 6.457], [-7.568, -5.563, 6.594], [-7.596, 5.124, 6.594], [-7.582, -0.22, 6.594], [-11.314, -5.128, 6.594], [-3.764, 0.216, 6.594], [-3.751, -5.128, 6.594], [-13.224, -5.345, 6.539], [-5.673, -0.001, 6.539], [-5.66, -5.345, 6.539], [-11.29, -1.433, 7.615], [-11.277, -6.776, 7.615], [-3.727, -1.433, 7.615], [-7.607, -3.914, 7.616], [-7.593, -9.258, 7.616], [-7.62, 1.429, 7.616], [-7.628, -1.2, 8.091], [-7.614, -6.543, 8.091], [-7.641, 4.144, 8.091], [-11.269, -4.147, 8.091], [-3.719, 1.197, 8.091], [-3.705, -4.147, 8.091], [-13.23, -2.672, 9.063], [-5.68, 2.671, 9.063], [-5.666, -2.672, 9.063], [-13.223, -5.345, 9.209], [-5.673, -0.001, 9.209], [-5.66, -5.345, 9.209], [-9.441, -5.345, 9.22], [-1.891, -0.001, 9.22], [-9.454, -0.001, 9.22], [-11.352, -2.667, 9.187], [-3.802, 2.677, 9.187], [-3.788, -2.667, 9.187], [-7.544, -2.679, 9.187], [-7.531, -8.022, 9.187], [-7.558, 2.665, 9.187], [-9.448, -2.672, 9.292], [-9.435, -8.016, 9.292], [-1.884, -2.672, 9.292], [-7.434, -9.426, 10.464], [-7.461, 1.261, 10.464], [-7.448, -4.082, 10.464], [-11.448, -1.261, 10.464], [-11.434, -6.605, 10.464], [-3.884, -1.261, 10.464], [-7.441, -6.754, 10.614], [-7.468, 3.933, 10.614], [-7.454, -1.411, 10.614], [-11.441, -3.933, 10.614], [-3.891, 1.41, 10.614], [-3.878, -3.933, 10.614], [-9.455, 0.0, 11.791], [-9.441, -5.35, 11.787], [-1.892, 0.008, 11.786], [-9.462, -2.667, 11.85], [-9.436, -8.015, 11.854], [-1.872, -2.676, 11.849], [-13.236, -2.677, 11.871], [-5.674, 2.677, 11.871], [-5.666, -2.672, 11.842], [-7.536, -5.339, 11.888], [-15.1, -5.339, 11.901], [-7.547, 0.006, 11.897], [-11.348, -5.347, 11.901], [-3.798, -0.003, 11.888], [-3.786, -5.348, 11.897], [-13.224, -5.342, 12.024], [-5.67, -0.001, 12.017], [-5.664, -5.34, 12.017], [-11.302, -1.48, 13.007], [-11.255, -6.828, 13.006], [-3.699, -1.481, 12.983], [-7.635, -3.861, 12.983], [-7.616, -9.2, 13.007], [-7.611, 1.482, 13.007], [-11.287, -4.137, 13.468], [-3.745, 1.208, 13.492], [-3.724, -4.16, 13.473], [-7.61, -1.18, 13.474], [-7.589, -6.548, 13.494], [-7.626, 4.14, 13.469], [-13.24, -2.697, 14.506], [-5.673, 2.699, 14.505], [-5.667, -2.671, 14.408], [-13.226, -5.341, 14.674], [-5.686, 0.006, 14.651], [-5.651, -5.345, 14.65], [-9.408, -5.306, 14.655], [-1.929, -0.034, 14.654], [-9.456, 0.001, 14.697], [-11.322, -2.526, 14.469], [-11.303, -7.839, 14.495], [-3.772, -2.542, 14.424], [-7.564, -2.798, 14.422], [-7.57, -8.188, 14.494], [-7.592, 2.529, 14.468], [-9.445, -2.658, 14.564], [-9.437, -8.011, 14.65], [-1.891, -2.68, 14.565], [-7.565, -9.662, 15.592], [-7.554, 1.109, 15.604], [-7.502, -4.184, 15.577], [-11.363, -1.101, 15.602], [-11.312, -6.362, 15.591], [-3.837, -1.152, 15.575], [-17.699, -9.376, 17.949], [-13.604, -0.676, 17.987], [-12.221, -3.155, 17.873], [-15.567, -5.002, 17.516], [-19.091, -6.974, 17.514], [-22.525, -9.0, 17.507], [-17.039, -2.643, 17.567], [-20.47, -4.616, 17.986], [-16.338, -11.947, 17.957], [-18.507, -0.284, 17.507], [-14.287, -7.48, 17.874], [-15.292, -9.744, 17.6], [-18.743, -11.578, 17.596], [-9.81, -3.546, 18.054], [-13.246, -5.322, 18.197], [-16.693, -7.086, 18.058], [-20.127, -9.123, 18.052], [-14.641, -2.8, 18.134], [-18.008, -4.791, 18.088], [-21.487, -6.857, 18.05], [-16.07, -0.493, 18.092], [-19.445, -2.482, 18.133], [-15.969, -8.514, 19.939], [-19.421, -10.447, 20.009], [-18.08, -12.808, 19.935], [-13.964, -4.092, 20.167], [-17.361, -6.016, 20.174], [-20.812, -7.989, 20.166], [-15.355, -1.645, 20.202], [-18.735, -3.642, 20.199], [-22.206, -5.531, 20.006], [-16.73, 0.727, 20.175], [-12.547, -6.544, 20.174], [-17.025, -10.661, 20.148], [-12.937, -1.932, 20.104], [-11.536, -4.352, 20.065], [-14.975, -6.281, 20.062], [-18.404, -8.198, 20.038], [-21.877, -10.119, 19.976], [-16.33, -3.84, 19.816], [-19.751, -5.856, 19.984], [-23.222, -7.778, 20.048], [-17.759, -1.446, 19.8], [-13.576, -8.704, 20.099], [-17.721, -9.448, 22.215], [-13.618, -0.704, 22.215], [-12.236, -3.133, 22.215], [-15.67, -5.076, 22.215], [-19.103, -7.019, 22.215], [-22.536, -8.962, 22.215], [-17.051, -2.647, 22.215], [-20.484, -4.59, 22.215], [-16.34, -11.877, 22.215], [-18.432, -0.218, 22.215], [-14.288, -7.505, 22.215], [-15.314, -9.691, 22.215], [-18.747, -11.634, 22.215], [-9.829, -3.376, 22.215], [-13.262, -5.319, 22.215], [-16.695, -7.262, 22.215], [-20.128, -9.205, 22.215], [-14.644, -2.89, 22.215], [-18.077, -4.833, 22.215], [-21.51, -6.776, 22.215], [-16.025, -0.461, 22.215], [-19.458, -2.404, 22.215], [-16.005, -8.477, 24.27], [-19.438, -10.42, 24.27], [-18.056, -12.849, 24.27], [-13.953, -4.105, 24.27], [-17.386, -6.048, 24.27], [-20.819, -7.991, 24.27], [-15.334, -1.676, 24.27], [-18.768, -3.619, 24.27], [-22.201, -5.562, 24.27], [-16.716, 0.753, 24.27], [-12.572, -6.534, 24.27], [-17.03, -10.663, 24.27], [-12.927, -1.919, 24.27], [-11.546, -4.348, 24.27], [-14.979, -6.291, 24.27], [-18.412, -8.234, 24.27], [-21.845, -10.177, 24.27], [-16.36, -3.862, 24.27], [-19.793, -5.805, 24.27], [-23.226, -7.748, 24.27], [-17.742, -1.433, 24.27], [-13.597, -8.72, 24.27]]}, "run_times": ["search of a film's placings with PET-MAD (208 atoms): 192 s on 16 vCPUs (AMD EPYC).", "r²SCAN+rVV10 relaxation of a slab, 5 runs (88 to 208 atoms): 51 to 798 s each on 16 vCPUs (AMD EPYC, Intel Xeon).", "r²SCAN+rVV10 levels of a slab (208 atoms): 274 s on 16 vCPUs (AMD EPYC)."]}